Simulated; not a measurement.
{"formula": "Ta2RhAu", "space_group": "Pmmm", "property": "orbital make-up of the electronic states", "method": {"name": "r²SCAN, with Löwdin's projections of the states", "program": "our DFT code", "known_error": "In our tests on 61 crystals, our DFT code and VASP agreed within 0.05 eV on a centre and 1 point on a share nine times in ten, but another choice of orbitals often changes a share by 10 to 60% of itself, and typically moves a centre by 0.1 eV, or by 0.3 for an early metal's d and 0.7 for a metal's p."}, "notes": ["Our DFT code projects the states on free atoms' orbitals, made orthogonal by Löwdin's method, and our own script averages over energy, so counts and shares are approximate.", "A shell's centre is the mean energy of the middle 80% of its filled states, over all its element's atoms, and its marks are the means around their 10% and 90% points. Its count includes its share of the bonds, so a formally empty shell has one too.", "Energies are from the Fermi level, and states are counted down to −12 eV, or −17 for Ta 5d. A shell may have gaps between its marks, so its centre is a mean and needn't be a level. Weight in a distant band can pull a mark far out, and the centre too.", "Densities of states are of both spins, and are converged to about 5%, except beside narrow peaks and in dips. Those at the Fermi level are averaged over about 0.1 eV, so beside a steep edge they take in its tail.", "The rest of the states lies in shells that aren't named, such as most elements' outer s, or in no orbital, as between the atoms. Most metals' empty p shells aren't projected on, so their neighbours' counts and shares take in part of that weight.", "These states are calculated without spin–orbit coupling, which would split Au 5d and Ta 5d."], "structure": {"cell": {"a": 2.865, "b": 4.064, "c": 5.614}, "sites": [["Ta", "2q", 0, 0, 0.2406], ["Rh", "1f", 0.5, 0.5, 0], ["Au", "1h", 0.5, 0.5, 0.5]], "relaxed_in": "r²SCAN", "starting_structure": "a calculated one from the Alexandria database"}, "values": {"filled_shells": {"Ta 5d": {"electrons_per_atom": 4.0, "centre_eV": -2.45, "lower_mark_eV": -6.0, "upper_mark_eV": -0.4}, "Rh 4d": {"electrons_per_atom": 8.2, "centre_eV": -3.03, "lower_mark_eV": -5.0, "upper_mark_eV": -1.3}, "Au 5d": {"electrons_per_atom": 9.4, "centre_eV": -5.71, "lower_mark_eV": -6.8, "upper_mark_eV": -3.3}}, "states_at_the_fermi_level_per_eV_per_atom": 0.63, "mean_states_per_eV_per_atom_in_ranges_from_the_fermi_level": {"−1.5 to 0 eV": 0.84, "−0.3 to 0 eV": 0.7, "0 to 0.3 eV": 0.57, "0 to 1.5 eV": 0.69}, "shares_at_the_fermi_level_percent": {"Ta 5d": 68, "Rh 4d": 15, "Au 5d": 6, "the rest": 11}, "states_at_the_fermi_level_per_eV_per_atom_of_its_element": {"Ta 5d": 0.85, "Rh 4d": 0.37, "Au 5d": 0.15}}, "ground_state": {"method": "r²SCAN", "program": "our DFT code", "energy_above_hull_meV_per_atom": 60, "magnetic_order": "none"}, "notes_on_the_results": {"notes": ["Within 1.5 eV of the Fermi level the density of states, per eV and atom and averaged over about 0.1 eV, is highest (1.10) at +1.45 eV. Within 1.5 eV of the Fermi level it is lowest (0.43) at +0.45 eV."]}, "run_times": {"this_property": ["Our DFT code, r²SCAN single point with density of states (4 atoms, 756 k-points, 4,416-point k-mesh for the density of states): 62 s on 4 vCPUs (Intel Xeon)."]}}